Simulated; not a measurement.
{"title": "La dissolved in Al", "series": ["Guests in Al, on the host's site", "La in elemental metals, on the host's site"], "method": "Plane-wave PAW DFT in our DFT code, in a neutral periodic cell of the ideal crystal, of fixed size, at 0 K, with no zero-point energy or spin–orbit coupling. The learned potential PET-MAD-S 1.6 proposed starting structures, and gives none of the values. r²SCAN relaxed them with quicker settings: a 2×2×2 k-mesh, a smearing of 0.2 eV, coarser grids, larger cores for a host's late metals, and plane waves that fade out around 390 eV. r²SCAN's energies are single points at those structures, on a 9×9×9 mesh (interpolated from a coarser one) with that cutoff at 390 eV and a search for lower electronic and magnetic states, and are extrapolated from a smearing of 0.1 eV to none. PBEsol, RPBE and optB86b-vdW gave single points on the coarse mesh, with spin only where r²SCAN has moments and with those structures stretched to each one's own lattice, and take r²SCAN's correction for the mesh.", "definitions": "A solution energy is that of putting one guest atom in the crystal, and is positive where that costs energy. The guest comes from double hexagonal close-packed La. A removed host atom joins the host. A relaxation volume is by how much the defect would swell a free crystal, from the cell's pressure. The strain energy is roughly what that swelling would take off the solution energy, and hasn't been taken off. A route's highest saddle includes the making of any vacancy, and so is its activation energy in equilibrium, along its easiest direction. Routes and sites that aren't listed aren't compared, and may be lower.", "known_errors": "These solution energies haven't been checked against measurements. In metals, solutes' activation energies by vacancies were on average 6% off the measured ones, and their differences 74%. That misses our mark for the differences. In tests, a final mesh 1.6 times as dense moved 9 solution energies by 0.03 eV on average (0.9% of their size, and 0.06 eV at most). Cells of twice the size moved 15 solution energies by 0.05 eV on average (1.4% of their size, and 0.19 eV at most). VASP in our DFT code's place moved 9 solution energies by 0.01 eV on average (0.3% of their size, and 0.03 eV at most).", "host": {"name": "Al", "structure": "face-centred cubic", "space_group": "Fm-3m (225)", "r²SCAN lattice constants, Å": [3.995, 3.995, 3.995], "r²SCAN bulk modulus, GPa": 91, "supercell": "108 sites, at least 11.98 Å from their images"}, "sites": {"on the Al site": {"solution energy, eV": {"r²SCAN": 0.92, "PBEsol": 0.57, "RPBE": 0.68, "optB86b-vdW": 0.58}, "agreement": "r²SCAN, PBEsol, RPBE and optB86b-vdW put it from 0.57 to 0.92 eV, a spread of 38% of r²SCAN's value.", "in r²SCAN": {"guest's nearest atoms' distances, Å": {"Al": [3.0, 3.0, 3.0, 3.0, 3.0, 3.0, 3.0, 3.0, 3.0, 3.0, 3.0, 3.0]}, "guest's moment, μB": 0.0, "relaxation volume, Å³": 27.5, "those distances in the perfect crystal, Å": {"Al": [2.82, 2.82, 2.82, 2.82, 2.82, 2.82, 2.82, 2.82, 2.82, 2.82, 2.82, 2.82]}, "guest's distance from the site, Å": 0.01, "largest move of a host atom, Å": 0.18, "strain energy of the fixed cell, eV": 0.12, "atoms around the guest (x y z from it, Å)": "Al 0.00 2.12 2.12; Al -2.12 0.00 2.12; Al -2.12 2.12 0.00; Al 2.12 0.00 2.11; Al 0.00 -2.13 2.11; Al 2.12 2.12 0.00; Al -2.12 -2.12 0.00; Al 0.00 2.11 -2.13; Al -2.11 0.00 -2.12; Al 2.12 -2.12 0.00; Al 0.00 -2.12 -2.12; Al 2.12 0.00 -2.12"}}}, "compared": {"each route's highest saddle over the guest on its lowest site, or in a pair with a vacancy where that lies lower, eV": {"by vacancies": {"r²SCAN": 0.84, "PBEsol": 0.75, "RPBE": 0.65, "optB86b-vdW": 0.6}}, "such a pair's depth under the lowest site, with its vacancy paid for and with no clusters, eV": {"on Al sites": {"r²SCAN": -0.01, "PBEsol": -0.1, "RPBE": 0.09, "optB86b-vdW": 0.09}}}, "run_times": ["r²SCAN relaxation of the perfect supercell, in our DFT code (108 atoms): 19 s on 16 vCPUs (AMD EPYC).", "r²SCAN single points at the full cutoff, on the fine mesh with a search for lower electronic states, and on the coarse mesh, in our DFT code, 2 runs (108 atoms): 17 to 21 s each on one H100.", "single points in PBEsol, RPBE, optB86b-vdW, in our DFT code, 2 runs (108 atoms): 7 to 11 s each on one H100.", "relaxations of a reference crystal or molecule in each functional, in our DFT code, 4 runs (1 to 4 atoms): 5 to 22 s each on 8 vCPUs (AMD EPYC, Intel Xeon).", "a search for single sites' forms with the learned potential PET-MAD-S 1.6, which only proposes structures (108 atoms): 71 s on 4 vCPUs (AMD EPYC).", "r²SCAN relaxations of one site, in our DFT code (108 atoms): 28 s on 8 vCPUs (AMD EPYC 9755)."]}